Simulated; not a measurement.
{"formula": "InAs", "space_group": "F-43m", "property": "the electronic and static permittivities, Born charges and optical vibrations at Γ", "method": {"name": "the dielectric response, starting from the crystal as relaxed in r²SCAN0", "program": "our DFT code", "as_run": ["Our DFT code calculated the response to a field and the vibrations at Γ by perturbation theory in r²SCAN0, for the relaxed crystal."], "in_general": "Perturbation theory gives the electronic permittivity and, except in most magnets, the Born charges. Where it can't take the ground state's functional, another stands in. Harmonic vibrations give the ions' part. Against measurements, r²SCAN's electronic permittivity was typically 5% off (HSE06's 2%), at worst 31% high or 66% low, and the top frequency 3%. Across 120 crystals, r²SCAN's static permittivity was typically 4% off below 20, and 21% above. Our DFT code gives the electrons' response and force constants. A repeat uses VASP. Our own scripts take slopes where runs give only forces or Berry phases, impose symmetry and sum rules, find the modes, and apply Gonze and Lee's formulas."}, "notes": ["Our DFT code calculated the response to a field and the vibrations at Γ by perturbation theory in r²SCAN0, for the relaxed crystal."], "caution": "Some of these results are doubtful; see the notes after them.", "structure": {"cell": {"a": 6.067}, "sites": [["In", "4a", 0, 0, 0], ["As", "4c", 0.25, 0.25, 0.25]], "relaxed_in": "r²SCAN0", "starting_structure": "a measured one from the Crystallography Open Database"}, "values": {"electronic_permittivity": null, "static_permittivity": null, "refractive_index": null, "birefringence": null, "lowest_optical_vibration_at_Γ_in_cm⁻¹": null, "highest_vibration_at_Γ_without_the_longitudinal_shift_in_cm⁻¹": null, "highest_vibration_at_Γ_with_the_longitudinal_shift_in_cm⁻¹": null}, "notes_on_the_results": {"notes": ["This tool's values are printed only as calculated, and are too unsure to count as results. The response to a field didn't converge with the k-points of our usual mesh, nor with those of a finer one.", "Electronic permittivity ε∞, with the ions held: 10.03. Well below the gap and above the vibrations, the mean gives a refractive index of 3.166.", "Born charges in e, as means over directions: In +2.60, As −2.60.", "Static permittivity, with the ions free and the cell held: 12.8. The ions' part comes from the vibration at 219 cm⁻¹, whose kinetic energy is 61% As and 39% In.", "Optical vibrations at Γ, without the longitudinal shift, in cm⁻¹: 219* (×3). Those marked * are infrared-active. With the field that a long polar wave brings, the highest frequency in any direction is 247 cm⁻¹."], "on_the_method": {"caveats": ["This tool's values are printed only as calculated, and are too unsure to count as results."]}}, "run_times": {"this_calculation": ["Our DFT code, r²SCAN0 DFPT Γ-point phonons with their ground state (2 atoms, 9×9×9 k-mesh): 2.1 min on 32 vCPUs (Intel Xeon).", "Our DFT code, r²SCAN0 single point (2 atoms, 5×5×5 k-mesh): 26 s on 16 vCPUs (Intel Xeon).", "Our DFT code, r²SCAN0 DFPT permittivity and Born charges with their ground state, 2 runs (2 atoms): 53 s (8×8×8 k-mesh) and 69 s (5×5×5 k-mesh) on 16 vCPUs (Intel Xeon).", "Together these used 1.8 vCPU-hours."]}}